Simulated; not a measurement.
{"formula": "MnFe3Cr2(PO4)6", "space_group": "P1", "property": "band gap and magnetic moments under pressure", "method": {"name": "r²SCAN+U (U = 1.7 eV on Mn, 2.5 eV on Fe and 1 eV on Cr), from cells of slightly less and more volume with the shape and atoms relaxed, at 0 K", "program": "dft", "known_error": "In our tests of r²SCAN on nine mostly stiff crystals without moments, the gap's dE/d ln V was on average 1.0 eV from the measured one and its dE/dP 7 meV per GPa, though a soft crystal's error per GPa can be many times that, and those tests say nothing of a magnet's slopes."}, "notes": ["The remaining notes are on the crystal's structure and ground state.", "In our tests on oxides, the gap in r²SCAN with a U missed measured ones by 0.5 eV on average, and was about as often too wide as too narrow.", "r²SCAN+U can choose the wrong magnetic order, or give one to a crystal that really has none.", "With a U, an order of the d orbitals can distort a crystal far more than it really does."], "caution": "The crystal's structure or ground state is in some doubt; see the notes after the results.", "structure": {"cell": {"a": 8.241, "b": 8.297, "c": 8.349, "alpha": 61.59, "beta": 62.23, "gamma": 62.16}, "sites": [["Mn", "1a", 0, 0, 0], ["Fe", "1a", 0.2123, 0.2071, 0.2088], ["Fe", "1a", 0.5083, 0.4991, 0.5001], ["Fe", "1a", 0.7114, 0.7095, 0.7081], ["Cr", "1a", 0.3592, 0.3538, 0.3559], ["Cr", "1a", 0.8604, 0.8525, 0.8529], ["P", "1a", 0.1102, 0.4013, 0.8066], ["P", "1a", 0.3096, 0.9014, 0.6015], ["P", "1a", 0.4048, 0.8066, 0.1037], ["P", "1a", 0.6105, 0.3057, 0.9069], ["P", "1a", 0.8063, 0.1038, 0.4069], ["P", "1a", 0.9111, 0.6051, 0.3055], ["O", "1a", 0.0369, 0.2424, 0.8523], ["O", "1a", 0.1049, 0.9116, 0.7484], ["O", "1a", 0.1154, 0.4514, 0.2893], ["O", "1a", 0.1875, 0.3591, 0.9592], ["O", "1a", 0.2471, 0.8513, 0.0293], ["O", "1a", 0.2607, 0.4179, 0.6021], ["O", "1a", 0.2973, 0.1074, 0.4489], ["O", "1a", 0.3622, 0.9613, 0.1773], ["O", "1a", 0.3627, 0.7476, 0.5218], ["O", "1a", 0.4188, 0.6015, 0.2581], ["O", "1a", 0.4572, 0.2888, 0.1094], ["O", "1a", 0.4615, 0.8574, 0.6826], ["O", "1a", 0.5394, 0.3489, 0.7493], ["O", "1a", 0.6014, 0.2601, 0.4246], ["O", "1a", 0.6093, 0.7928, 0.9509], ["O", "1a", 0.686, 0.4599, 0.8656], ["O", "1a", 0.7562, 0.5334, 0.3396], ["O", "1a", 0.7682, 0.1009, 0.9187], ["O", "1a", 0.7944, 0.9494, 0.6125], ["O", "1a", 0.8401, 0.0291, 0.2593], ["O", "1a", 0.866, 0.6728, 0.4645], ["O", "1a", 0.9261, 0.7642, 0.1009], ["O", "1a", 0.9541, 0.605, 0.7943], ["O", "1a", 0.9636, 0.1793, 0.361]], "relaxed_in": "r²SCAN+U (U = 1.7 eV on Mn, 2.5 eV on Fe and 1 eV on Cr)", "starting_structure": "a calculated one from the Materials Project"}, "values": {"gap_slope_with_pressure_meV_per_GPa": 7.4, "gap_slope_with_log_volume_eV": -1.14, "least_direct_gap_slope_with_log_volume_eV": -1.13, "log_moment_slope_with_log_volume": 0.16, "hydrostatic_bulk_modulus_GPa": 154}, "ground_state": {"method": "r²SCAN+U", "program": "dft", "energy_above_hull_meV_per_atom": 55, "band_gap_eV": 1.35, "magnetic_order": "ferrimagnetic"}, "notes_on_the_results": {"notes": ["With 2% less and more volume (steps of 0.02 in ln V), and the shape and atoms relaxed, in the same magnetic order, the pressure changes by +3.22 and −2.95 GPa, which is a bulk modulus of 154 GPa. Each 1% of volume changes a by 0.37%, b by 0.37% and c by 0.45%, and the angles too.", "The r²SCAN+U gap changes by +25 meV when squeezed and by −21 meV when stretched, so dE/d ln V is −1.14 eV and dE/dP is 7.4 meV per GPa.", "The least direct gap changes by +25 meV when squeezed and by −21 meV when stretched, so its dE/d ln V is −1.13 eV and its dE/dP is 7.3 meV per GPa.", "The integral of the spin density's size, which is 0.69 μB per atom, changes by −0.31% when squeezed and by +0.33% when stretched, so d ln m/d ln V is 0.16. The net moment doesn't change.", "The remaining notes are on the crystal's structure and ground state.", "The crystal's relaxation began in space group R3 with 36 atoms in the primitive cell, and didn't keep that symmetry."]}, "run_times": {"this_property": ["r²SCAN+U relaxation in a fixed cell, 9 runs (36 atoms, 5×5×5 k-mesh, spin-polarised): from 2.1 min (1 step) to 17 min (9 steps) on 16 vCPUs, summing to 79 min.", "r²SCAN+U single point with band energies, 3 runs (36 atoms, 5×5×5 k-mesh, spin-polarised): from 1.9 min to 2.1 min (both of those: bands at 52 k-points) on 16 vCPUs (AMD EPYC), summing to 6.1 min.", "Together these used 23 vCPU-hours."]}}